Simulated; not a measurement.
{"formula": "LaCrFeC2", "space_group": "I-4m2", "property": "magnetocrystalline anisotropy and orbital moments", "method": {"name": "r²SCAN with spin–orbit coupling, in the projected form, by second variation, summed by tetrahedra", "program": "dft", "known_error": "On 20 ferromagnetic metals in our tests, given their measured structures and orders, it had the measured easy direction for 16 and the anisotropy constant within a factor of two for 10, but another order can reverse its sign. r²SCAN has no unique form for spins that can tilt. On 60 random magnets with small cells, in the DFT code but with smearing, older PAW data and coarser k-meshes, the spin–orbit part in its multicollinear form, which we trust less, differed from the projected form's by a median of 21%, and had the other sign for 6. In the projected form, second variation came within 10% of self-consistent runs for 56 of the 58 of those that had both."}, "notes": ["The anisotropy field is 2K/M, the magnetic hardness is √(K/μ₀M²), and the bound on the energy product is for a coercivity as large as that field.", "The anisotropy is for 0 K, and includes the dipolar energy. We haven't tested the orbital moments against measurements.", "The remaining notes are on the crystal's structure and ground state.", "r²SCAN puts the magnetic metals Cr, Fe and Co too low in energy beside many of their compounds, so one that has been made can seem unstable, most of all where that element is among its competing phases.", "r²SCAN can give a metal moments that are too large, or that the real one lacks, and can choose the wrong order."], "values": {"anisotropy_constant_MJ_per_m3": 1.0, "anisotropy_energy_meV_per_magnetic_atom": 0.2, "easy_axis": "c", "direction_is_clear_of_the_k_point_error": true, "anisotropy_field_T": 5.1, "magnetic_hardness_parameter": 2.27, "bound_on_the_energy_product_kJ_per_m3": 48, "spin_magnetisation_T": 0.49, "orbital_moments_μB": {"spins along c": {"La": -0.01, "Cr": 0.014, "Fe": 0.037}, "spins along a": {"La": -0.009, "Cr": -0.007, "Fe": 0.046}}}, "structure": {"cell": {"a": 3.451, "c": 10.913}, "sites": [["La", "2a", 0, 0, 0], ["Cr", "2c", 0, 0.5, 0.25], ["Fe", "2d", 0, 0.5, 0.75], ["C", "4e", 0, 0, 0.3413]], "relaxed_in": "r²SCAN", "starting_structure": "a calculated one from the Alexandria database"}, "ground_state": {"method": "r²SCAN", "program": "dft", "energy_above_hull_meV_per_atom": 90, "magnetic_order": "ferromagnetic"}, "notes_on_the_results": {"notes": ["Spin–orbit coupling is added to the collinear state by second variation. In r²SCAN the spin moments within atomic spheres are La −0.10, Cr 1.28, Fe 1.57, C −0.11 μB. The magnetic atoms are taken to be those of Cr and Fe.", "The easy axis is c. Spins at right angles to it, along a, cost 0.202 meV per magnetic atom more, so K = 1.00 MJ/m³, to within about 0.03 from the k-points and how they are summed.", "In meV per magnetic atom, the energy along a less that along c is made of +0.243 from spin–orbit coupling in second variation with smearing, −0.004 from removing the smearing and −0.037 from the dipolar fields between the atoms (without a sample's shape). Half the change in each element's spin–orbit energy is La +0.009, Cr +0.114, Fe +0.118, C +0.001. That splits what two elements cause together equally between them, and would add up to the first part if second order were exact.", "Orbital moments are means over a site's atoms, projected on orthogonalised (Löwdin) atomic orbitals, in second variation, and positive where parallel to the atom's spin.", "The dipolar part is summed over the spin density of the run without spin–orbit coupling. It leaves out each atom's field on itself, taking an atom to be all the points that lie nearest to it. With touching spheres as the atoms, it would be −0.035 meV per magnetic atom, in place of −0.037.", "In its projected form, r²SCAN sees the spin density only along the direction that is being tested, so a tilt of the spins away from that direction has no exchange field.", "The finest k-mesh has 15,552 points. The directions' energies are summed on it by tetrahedra, which have no smearing but converge more slowly with the k-mesh. The density, the spin and orbital moments and the elements' shares have a Gaussian smearing of 0.1 eV. The PAW data and the cutoff, of 561 eV, are the defaults of the DFT code."]}, "run_times": {"this_property": ["r²SCAN single point (5 atoms, 576 k-points, spin-polarised): 19 s on 4 vCPUs (Intel Xeon).", "NumPy and SciPy, dipolar sum over the spin density: 3 s on 4 vCPUs (Intel Xeon).", "r²SCAN single point with force-theorem magnetic anisotropy, continued from the converged state, 2 runs (5 atoms, 576 k-points, spin-polarised): 2.2 min (4,608-point k-mesh for the non-self-consistent bands) and 4.1 min (15,552-point k-mesh for the non-self-consistent bands) on 4 vCPUs (Intel Xeon).", "Together these used 27 vCPU-minutes."]}}